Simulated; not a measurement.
{"formula": "CsRbHgCl4", "space_group": "P2_1/m", "property": "refractive index and optical absorption", "method": {"name": "r²SCAN+rVV10 by independent particles, moved to HSE06's gap, without excitons, local fields, phonons or spin–orbit coupling", "program": "dft", "known_error": "In our tests on 54 crystals with direct gaps over 1.2 eV, it missed the refractive index measured below the gap by 3% on average, while Abbe numbers were about a quarter too high, and absorption near the edge was often only half the measured."}, "notes": ["If p, d or f levels of Hg form a band edge, spin–orbit coupling mixes them, which can shrink the spread between polarisations.", "The onsets rest on HSE06's gap, which is too narrow in such halides, and leave out excitons, which lower a real edge and so take back part of that error. In our tests on five, that gap lay from 1.5 eV under the measured edge of absorption to 0.3 above it.", "The remaining notes are on the crystal's structure and ground state.", "The gap of a halide in r²SCAN+rVV10 is typically 25 to 35% too narrow, by our tests."], "caution": "The crystal's structure or ground state is in some doubt; see the notes after the results.", "structure": {"cell": {"a": 6.684, "b": 7.315, "c": 10.085, "beta": 112.52}, "sites": [["Cs", "2e", 0.1622, 0.25, 0.4], ["Rb", "2e", 0.3132, 0.25, 0.9742], ["Hg", "2e", 0.6772, 0.25, 0.769], ["Cl", "2e", 0.9349, 0.25, 0.6507], ["Cl", "2e", 0.862, 0.25, 0.0432], ["Cl", "4f", 0.5652, 0.0213, 0.28]], "relaxed_in": "r²SCAN+rVV10", "starting_structure": "a calculated one from the Alexandria database"}, "values": {"refractive_index_at_long_wavelengths": 1.72, "electronic_permittivity": 2.97, "refractive_index_at_589_nm": 1.76, "refractive_index_at_589_nm_by_polarisation": {"at 50° from c": 1.74, "along b": 1.76, "at 27° from a": 1.77}, "birefringence_at_long_wavelengths": 0.032, "birefringence_at_589_nm": 0.037, "abbe_number": 28, "onset_of_direct_absorption_at_1_per_μm_eV": 4.13, "onset_above_band_gap_eV": 0.03, "onset_of_direct_absorption_at_10_per_μm_eV": 4.63, "direct_absorption_at_589_nm_per_μm": 0, "efficiency_of_an_ideal_solar_cell_0.5_μm_thick_by_direct_absorption_percent": 0.0}, "ground_state": {"method": "r²SCAN+rVV10", "program": "dft", "energy_above_hull_meV_per_atom": 28, "magnetic_order": "none"}, "notes_on_the_results": {"notes": ["Every transition is moved up by 0.89 eV, which makes the least direct gap 4.10 eV, as in HSE06. That is also its band gap.", "The transition across r²SCAN+rVV10's least direct gap, at Γ, is allowed: its Kane energy 2|p|²/m is 1.52 eV, as a mean over polarisations.", "Some polarisation reaches 1 per μm at 4.10 eV, and at 4.57 eV all of them do, a spread of 0.47 eV. The first polarisation lies along b and the last at 9° from c, 90° apart.", "Up to 11 eV, the mean ε₂, smoothed by 0.1 eV, has peaks of 2.4 at 5.3 eV, 1.3 at 6.7 eV and 4.1 at 10.2 eV.", "The remaining notes are on the crystal's structure and ground state.", "The crystal's relaxation moved far from the starting structure."]}, "run_times": {"this_property": ["HSE06 single point with band energies (14 atoms, 12 k-points, bands at 6 k-points): 17 s on 16 vCPUs (Intel Xeon).", "r²SCAN+rVV10 single point with independent-particle optics (14 atoms, 40 k-points, 145 bands, k·p interpolation between the k-points): 81 s on 4 vCPUs (Intel Xeon).", "r²SCAN+rVV10 single point with independent-particle optics (14 atoms, 40 k-points, 1 k-point for the optics, 33 empty bands): 77 s on 4 vCPUs (Intel Xeon).", "Together these used 15 vCPU-minutes."]}}